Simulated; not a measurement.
{"formula": "C15H15ClN4O4", "space_group": "P-1", "property": "effective masses", "method": {"name": "r²SCAN+rVV10 without spin–orbit coupling or phonons, as the bare bands' conductivity masses, averaged over each edge's carriers at 300 K", "program": "The DFT code and BoltzTraP2 26.3.1"}, "notes": ["A carrier's mass is the harmonic mean over directions.", "The distance to the next band is the least at one k-point, among the states within 0.1 eV of the edge.", "A density-of-states mass gives the effective density of states at 300 K, and can lie under the conductivity mass where a band isn't parabolic.", "Values are capped at 50 mₑ. A heavier mass is only rough, and the interpolation's noise can make it far too light.", "Coordinates of k are in the reciprocal axes of the conventional cell."], "caution": "Some of these results are doubtful; see the notes after them.", "structure": {"cell": {"a": 5.909, "b": 10.649, "c": 12.575, "alpha": 71.98, "beta": 81.23, "gamma": 81.37}, "sites": [["C", "2i", 0.0037, 0.3812, 0.1775], ["C", "2i", 0.0162, 0.2638, 0.0077], ["C", "2i", 0.0824, 0.0776, 0.7605], ["C", "2i", 0.0853, 0.0142, 0.6804], ["C", "2i", 0.1077, 0.047, 0.3232], ["C", "2i", 0.1123, 0.9185, 0.16], ["C", "2i", 0.1702, 0.7459, 0.9072], ["C", "2i", 0.1785, 0.6881, 0.8225], ["C", "2i", 0.1908, 0.3949, 0.0948], ["C", "2i", 0.1944, 0.3369, 0.0101], ["C", "2i", 0.1981, 0.3375, 0.5326], ["C", "2i", 0.3048, 0.979, 0.1645], ["C", "2i", 0.3049, 0.041, 0.246], ["C", "2i", 0.4418, 0.788, 0.5143], ["C", "2i", 0.4567, 0.6742, 0.3735], ["H", "2i", 0.1148, 0.2709, 0.5046], ["H", "2i", 0.1088, 0.3472, 0.6126], ["H", "2i", 0.2309, 0.123, 0.7655], ["H", "2i", 0.236, 0.0054, 0.621], ["H", "2i", 0.2429, 0.1434, 0.4013], ["H", "2i", 0.188, 0.4352, 0.4702], ["H", "2i", 0.2619, 0.8174, 0.4973], ["H", "2i", 0.2779, 0.7177, 0.3718], ["H", "2i", 0.3066, 0.8016, 0.9102], ["H", "2i", 0.3202, 0.6972, 0.756], ["H", "2i", 0.328, 0.4508, 0.0963], ["H", "2i", 0.4541, 0.9749, 0.103], ["H", "2i", 0.453, 0.0872, 0.2507], ["H", "2i", 0.4645, 0.5661, 0.3977], ["H", "2i", 0.4516, 0.293, 0.7108], ["O", "2i", 0.0922, 0.1115, 0.3997], ["O", "2i", 0.1523, 0.5113, 0.2606], ["O", "2i", 0.1638, 0.5737, 0.6586], ["O", "2i", 0.4838, 0.1774, 0.4129], ["N", "2i", 0.0029, 0.5564, 0.7343], ["N", "2i", 0.0363, 0.2067, 0.9203], ["N", "2i", 0.1281, 0.86, 0.0747], ["N", "2i", 0.4365, 0.2849, 0.5478], ["Cl", "2i", 0.4228, 0.3574, 0.9052]], "relaxed_in": "r²SCAN+rVV10", "starting_structure": "a measured one from the Crystallography Open Database"}, "values": {"electron_mass_mₑ": 26, "electron_masses_by_direction_mₑ": {"at 10° from a": 13, "at 19° from b": 26, "at 3° from the normal to the ab plane": "over 50"}, "electron_density_of_states_mass_mₑ": 11, "effective_density_of_conduction_states_at_300_K_per_cm3": 8.9e+20, "conduction_bottom_at": "near k = (−0.41, 0.36, 0.14)", "distance_to_the_next_conduction_band_eV": 0.13, "hole_mass_mₑ": 21, "hole_masses_by_direction_mₑ": {"at 25° from a": 14, "at 16° from [10−1]": 18, "at 17° from the normal to the ac plane": "over 50"}, "hole_density_of_states_mass_mₑ": 9.8, "effective_density_of_valence_states_at_300_K_per_cm3": 7.7e+20, "valence_top_at": "zone-boundary point k = (0.5, 0.5, 0)", "distance_to_the_next_valence_band_eV": 0.0}, "ground_state": {"method": "r²SCAN+rVV10", "program": "dft", "energy_above_hull_meV_per_atom": 364, "magnetic_order": "none"}, "notes_on_the_results": {"notes": ["The conduction band comes within 0.02 eV of its bottom at the zone-boundary point k = (0.5, 0.5, 0) too.", "Electrons, whose edge lies at a point near k = (−0.41, 0.36, 0.14): 13.3 mₑ at 10° from a, 26.5 at 19° from b and 270 at 3° from the normal to the ab plane, with a harmonic mean of 25.7. Their band comes within 0.02 eV of that edge at the zone-boundary point k = (0.5, 0.5, 0), where the gap counts as direct. Their density-of-states mass, with all bands and valleys, is 10.8 mₑ. At the edge's own wavevector, the next band lies 0.17 eV higher. Among the states within 0.1 eV of the edge, that vertical distance falls to about 0.13 eV.", "Holes, whose edge lies at the zone-boundary point k = (0.5, 0.5, 0): 14.1 mₑ at 25° from a, 18.1 at 16° from [10−1] and 60 at 17° from the normal to the ac plane, with a harmonic mean of 21.0. Their density-of-states mass, with all bands and valleys, is 9.76 mₑ. At the edge's own wavevector, the next band lies 0.10 eV lower. Among the states within 0.1 eV of the edge, that vertical distance falls to zero.", "HSE06 puts the conduction bottom near k = (−0.43, 0.33, 0.22), so the electrons' masses may differ from these.", "HSE06 puts the valence top at zone-boundary point k = (0.5, 0, 0), so the holes' masses may differ from these.", "The remaining notes are on the crystal's structure and ground state.", "Its volume ends 7% smaller than in the measured structure from which it began. The calculation leaves out thermal and zero-point expansion.", "In our tests on crystals of molecules, so narrow a gap in r²SCAN+rVV10 was typically 25 to 40% narrower than HSE06's, which may itself be too narrow."], "on_the_method": {"known_error": "We have no test on crystals of molecules or on bands as narrow as its electrons' and holes', whose masses depend strongly on the functional, and whose real carriers often hop as small polarons."}}, "run_times": {"this_property": ["r²SCAN+rVV10 single point with band energies, 5 runs (78 atoms, 16 k-points): from 14 s (bands at 1 k-point) to 2.3 min (bands at 320 k-points) on 16 vCPUs, summing to 5.3 min.", "BoltzTraP2, band interpolation and Boltzmann transport (78 atoms, 6 bands, 76 irreducible k-points): 3 s on 4 vCPUs (AMD EPYC).", "Together these used 86 vCPU-minutes."]}}